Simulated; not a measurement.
{"formula": "ErBiW2O9", "space_group": "Pnma", "property": "effective masses", "method": {"name": "r²SCAN without spin–orbit coupling or phonons, as the bare bands' conductivity masses, averaged over each edge's carriers at 300 K", "program": "Our DFT code and BoltzTraP2 26.3.1"}, "notes": ["A carrier's mass is the harmonic mean over directions.", "The distance to the next band is the least at one k-point, among the states within 0.1 eV of the edge.", "Spin–orbit coupling on its heavy atoms can change the masses markedly.", "Real 4f levels, which are left out, can lie within the gap, and then take the place of a band edge.", "Values are capped at 50 mₑ. A heavier mass is only rough, and the interpolation's noise can make it far too light.", "Coordinates of k are in the reciprocal axes of the conventional cell.", "The remaining notes are on the crystal's structure and ground state.", "Er is calculated as trivalent, with its 4f electrons held in the core, so their moment and levels are left out. Its PAW file is pslibrary's, regenerated with an added f projector that was set by agreement with VASP.", "The gap in r²SCAN is usually too narrow, but the 4f levels that are left out, above all Pr's and Tb's, can really lie inside a wide gap, and make the real one narrower still.", "The ground state's values with spin–orbit coupling are our DFT code's without it, plus the changes that VASP finds in r²SCAN, since our DFT code can't add it with our PAW files that hold 4f electrons in the core."], "caution": "Some of these results are doubtful; see the notes after them.", "values": {"electron_mass_mₑ": 1.6, "electron_masses_by_direction_mₑ": {"along c": 0.71, "along b": 2.5, "along a": 29}, "electron_density_of_states_mass_mₑ": 1.9, "effective_density_of_conduction_states_at_300_K_per_cm3": 6.8e+19, "conduction_bottom_at": "Γ", "distance_to_the_next_conduction_band_eV": 0.0, "hole_mass_mₑ": 4.2, "hole_masses_by_direction_mₑ": {"along c": 2.4, "along b": 3.4, "along a": "over 50"}, "hole_density_of_states_mass_mₑ": 6.7, "effective_density_of_valence_states_at_300_K_per_cm3": 4.4e+20, "valence_top_at": "near k = (0, 0.4, 0.5)", "distance_to_the_next_valence_band_eV": 0.0}, "structure": {"cell": {"a": 31.866, "b": 5.627, "c": 3.935}, "sites": [["Er", "4c", 0.1678, 0.25, 0.2371], ["Bi", "4c", 0.0277, 0.25, 0.7872], ["W", "4c", 0.2937, 0.25, 0.2957], ["W", "4c", 0.4199, 0.25, 0.7906], ["O", "4c", 0.2387, 0.25, 0.229], ["O", "4c", 0.2975, 0.25, 0.7482], ["O", "4c", 0.426, 0.25, 0.2453], ["O", "8d", 0.0292, 0.5213, 0.2383], ["O", "8d", 0.1141, 0.5012, 0.2366], ["O", "8d", 0.1788, 0.0283, 0.7326]], "relaxed_in": "r²SCAN", "starting_structure": "a calculated one from the Materials Project"}, "ground_state": {"method": "r²SCAN", "program": "our DFT code", "energy_above_hull_meV_per_atom": 2, "magnetic_order_without_4f_moments": "none"}, "notes_on_the_results": {"notes": ["Holes, whose edge lies at a point near k = (0, 0.4, 0.5): 2.44 mₑ along c, 3.35 along b and over 2100 along a, with a harmonic mean of 4.22. Their density-of-states mass, with all bands and valleys, is 6.73 mₑ. Two bands meet at the edge, to within 5 meV.", "HSE06 puts the valence top near k = (0, 0.33, 0), so the holes' masses may differ from these.", "The remaining notes are on the crystal's structure and ground state.", "Learned potentials relaxed some other structures of this formula and put them higher, and DFT didn't calculate them, so one may still be lower."], "on_the_method": {"known_error": "We have no test on bands as narrow as its holes', whose masses depend strongly on the functional, and whose real carriers often hop as small polarons."}}, "run_times": {"this_property": ["Our DFT code, r²SCAN single point with band energies, 7 runs (52 atoms, 20 k-points): from 11 s (bands at 1 k-point) to 2.5 min (bands at 320 k-points) on 16 vCPUs (AMD EPYC), summing to 8.6 min.", "BoltzTraP2, band interpolation and Boltzmann transport (52 atoms, 20 bands, 406 irreducible k-points): 12 s on 4 vCPUs (AMD EPYC).", "Together these used 2.3 vCPU-hours."]}}